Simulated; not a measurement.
{"formula": "ZrSiO4", "space_group": "I4_1/amd", "property": "point defect", "of": {"defect": "Si on Zr's site"}, "method": {"name": "r²SCAN supercell at one k-point, searched from several starting structures in PBEsol, relaxed in VASP, given its energies by single points in our DFT code, corrected for its size, and set against HSE06's band edges, with VASP's changes of energy in a larger supercell of 252 atoms", "program": "VASP 6.6.1 for the supercells' structures, with our DFT code for their energies, our DFT code for the band edges and the permittivity, and pydefect 0.10.1 for the correction", "known_error": "This sort of defect wasn't checked systematically, but donors' levels deeper than 0.1 eV were 0.4 eV from measured ones on average, and anion vacancies' 0.6 eV, and localised holes were up to 0.8 eV too deep; formation energies were 0.5 eV off for Schottky and Frenkel pairs, nearly all in halides, and a like calculation of neutral oxygen vacancies was 0.8 eV off; those tests had no larger supercell. All those tests but the oxygen vacancies' had VASP's energies for the supercells, and not our DFT code's. The cells weren't relaxed again in our DFT code, which would usually change the energies only slightly. A capture's relaxation and emission peak are more sensitive to that."}, "notes": ["Charges from +4 to −2 were calculated, in a supercell of 96 atoms whose images lie 11.1 Å apart. There, at one mean-value k-point, away from Γ, VASP relaxed 28 defect structures with PBEsol, and then, with r²SCAN, the best at each charge that the defect held. A relaxation stops, often at its first step in the second functional, once it is predicted to gain under 4 meV more in the first or 8 meV in the second, and that gain is counted. One that runs out of steps may have up to 50 meV left. The size correction (after Kumagai and Oba) uses a static permittivity of 11.9 to 12.6 by axis.", "O₂ is taken as no richer than at 1000 K and 1 bar, and all else is at 0 K.", "The remaining notes are on the crystal's structure and ground state.", "The gap in r²SCAN is typically 20 to 30% too narrow, by our tests."], "caution": "Some of these results are doubtful; see the notes after them.", "structure": {"origin_choice": 2, "cell": {"a": 6.624, "c": 5.989}, "sites": [["Zr", "4a", 0, 0.75, 0.125], ["Si", "4b", 0, 0.25, 0.375], ["O", "16h", 0, 0.066, 0.1959]], "relaxed_in": "r²SCAN", "starting_structure": "a measured one from the Crystallography Open Database"}, "values": {"host_band_gap_eV": 6.45, "stable_charges": null, "transition_levels": [{"charges": "+3/+2", "above_valence_band_eV": null, "below_conduction_band_eV": null}, {"charges": "+2/+1", "above_valence_band_eV": null, "below_conduction_band_eV": null}, {"charges": "+1/0", "above_valence_band_eV": 1.14, "below_conduction_band_eV": 5.3, "kind": "hole localised at the defect"}, {"charges": "0/-1", "above_valence_band_eV": 5.04, "below_conduction_band_eV": 1.4}, {"charges": "-1/-2", "above_valence_band_eV": 5.46, "below_conduction_band_eV": 0.99}], "formation_energy_with_fermi_level_at_valence_band_top_eV": {"+3": 2.01, "+2": null, "+1": 3.33, "0": 4.47, "-1": 9.51, "-2": 14.97}, "formation_energy_with_fermi_level_in_mid_gap_eV": 4.47, "growth_for_these_energies": {"favours_the_defect": "most", "chemical_potentials_from_elements_at_0_K_eV": {"Si": -6.86, "Zr": -9.27}, "in_equilibrium_with": ["solid SiO₂ from the Materials Project"]}, "opposite_growth": {"chemical_potentials_from_elements_at_0_K_eV": {"Si": -0.02, "Zr": -1.94}, "in_equilibrium_with": ["solid ZrO₂ from the Materials Project"], "adds_to_formation_energy_eV": 0.48}, "unpaired_electrons": {"+3": 1, "+2": 0, "+1": 1, "0": 0, "-1": 1, "-2": 0}}, "ground_state": {"method": "r²SCAN", "program": "our DFT code", "energy_above_hull_meV_per_atom": 0, "magnetic_order": "none"}, "notes_on_the_results": {"notes": ["Aligned by the mean electrostatic potential, HSE06's valence-band top lies 0.81 eV below r²SCAN's, and its conduction-band bottom 0.40 eV above r²SCAN's, whose gap is 5.23 eV with the supercell's settings. Unless it is said below, a deep level stays put while those edges move, so its depth changes by that edge's shift.", "The formation energies and levels are from single points in our DFT code with r²SCAN, at the same k-point, on the structures that VASP relaxed: the perfect cell's and the defect's at charges of +4, +3, +2, +1, 0, −1 and −2, and also as the trapped hole distorts it. The elements' energies are our DFT code's too, as the chemical potentials are. The structures, the spins, the orbitals that decide which states count, the changes in the larger supercell and the relaxation that follows a capture are VASP's. So are r²SCAN's own gap and band edges above, and the energy by which the perfect crystal traps a carrier, which therefore compares only roughly with the energies here.", "With r²SCAN, VASP also relaxed the states that are stable or nearly so in a larger supercell, of 252 atoms whose images lie 14.5 Å apart, and corrected them likewise. That changed their energies by +0.22 eV at +3, +0.23 eV at +2, −0.15 eV at +1 with the hole trapped, −0.07 eV at +1 with the hole trapped in another way, −0.20 eV at 0, +0.05 eV at −1 and +0.06 eV at −2. The results include those changes, while the structures, the relaxation that follows a capture and any other state's energy are the first cell's. Counting from the valence-band top, the first cell alone gave (+3/+2) at 0.79 eV; (+2/+1) unsettled at 0.83 eV; (+1/0) at 1.27 eV; (0/−1) at 4.79 eV; (−1/−2) at 5.45 eV. A still larger cell might move (+1/0), (0/−1) and the formation energy by up to as much again, either way.", "The charges' crossing (+3/0) lies 0.82 eV above the valence-band top. At the level (+1/0) the hole is localised on a single O (one with 2 Si and 1 Zr neighbours). Its energy is taken from the orbital that it empties, in the distorted cell with that orbital filled, since r²SCAN would spread it out, and moves with the valence-band top from r²SCAN to HSE06.", "At a charge of 0, it has 6 O at 1.82 to 2.01 Å, where Zr had 8 O at 2.14 to 2.28 Å (of which 2 O are now 2.90 Å away), and lies 0.5 Å off the site. At a charge of −1, with one unpaired electron and 60% of the atoms' spin on one Si, it has 4 O at 1.71 to 2.32 Å, where Zr had 8 O at 2.14 to 2.28 Å (of which 4 O are now 2.54 to 2.90 Å away), and lies 0.6 Å off the site. At a charge of −2, it has 4 O at 1.91 to 2.38 Å, where Zr had 8 O at 2.14 to 2.28 Å (of which 4 O are now 2.50 to 2.72 Å away), and lies 0.3 Å off the site. At a charge of +3, with one unpaired electron and 59% of the atoms' spin on one O, it has 5 O at 1.65 to 1.84 Å, where Zr had 8 O at 2.14 to 2.28 Å (of which 3 O are now 2.66 to 2.93 Å away), and lies 0.8 Å off the site, and one O atom has moved 1.4 Å towards the defect's site. At a charge of +1 the defect has the localised hole. 81% of its orbital is on one O. The O's 2 bonds to Si, of 1.67 to 1.97 Å, lengthen by between 0.03 and 0.74 Å, and its bond to Zr, of 2.43 Å, shortens by 0.03 Å. The O moves 0.33 Å relative to those neighbours. A bond breaks between one O and one Si, which part from 1.97 to 2.71 Å.", "No figures are given for its capture of a hole at a charge of −1, since the larger supercell changed the energies of the two charges very unequally, but the atoms' relaxation between them was calculated only in the smaller one.", "The closed shell at a charge of +2 came out unstable beside a stable open one, from whose structure it wasn't started. So a lower form or spin of it may have been missed, and its energy and levels aren't settled. By this method a hole also traps itself in the perfect crystal, by 0.32 eV, so no more than the rest of its depth binds it to the defect.", "These numbers aren't settled, and are only for information. The charges that came out stable are +3, +1, 0, −1 and −2. With the Fermi level at the valence-band top, the formation energy came out at 2.81 eV at a charge of +2. Counted from the valence-band top, the runs put the level (+3/+1) at 0.66 eV.", "Its structure at a charge of +2 isn't described here, and may differ by bonds that are broken or made. An electron that might trap itself beside it wasn't sought. Only the nearest neighbours are listed, so longer bonds may be left out. HSE06 often makes so wide a gap too narrow, by a few tenths of an eV or, in the widest, by over 2 eV, so levels may lie further from one edge or both than is given, and one just inside the true gap may be missed. The edges' error also passes into the formation energies of charged states, and of those with a shallow or localised carrier."]}, "run_times": {"this_property": ["Our DFT code, r²SCAN single point, 10 runs: from 5 s (12 atoms, 4×4×4 k-mesh) to 1.9 min (96 atoms, 1 k-point, spin-polarised, charged cell) on 4 vCPUs, summing to 12 min.", "Our DFT code, HSE06 single point with band energies (12 atoms, 45 k-points, bands at 5 k-points): 21 s on 16 vCPUs (AMD EPYC).", "Our DFT code, r²SCAN single point with band energies, 2 runs (12 atoms, 192 k-points): 8 s (bands at 4 k-points) and 12 s (bands at 18 k-points) on 4 vCPUs.", "Our DFT code, r²SCAN DFPT Γ-point phonons, permittivity and Born charges with their ground state (12 atoms, 4×4×4 k-mesh, further k-points of its own for the field's response): 8 s on 16 vCPUs (AMD EPYC).", "pydefect, finite-size charge corrections, 48 runs: 1 to 4 s each on 4 vCPUs, summing to 2.0 min.", "Its runs, timed or not, include those on the perfect crystal, and any on an element, but not those behind its hull of competing phases."]}}